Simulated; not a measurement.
{"formula": "NiFeSe2", "space_group": "P-4m2", "property": "orbital make-up of the electronic states", "method": {"name": "r²SCAN+rVV10, with Löwdin's projections of the states", "program": "our DFT code", "known_error": "In our tests on 61 crystals, our DFT code and VASP agreed within 0.05 eV on a centre and 1 point on a share nine times in ten, but another choice of orbitals often changes a share by 10 to 60% of itself, and typically moves a centre by 0.1 eV, or by 0.3 for an early metal's d and 0.7 for a metal's p."}, "notes": ["Our DFT code projects the states on free atoms' orbitals, made orthogonal by Löwdin's method, and our own script averages over energy, so counts and shares are approximate.", "A shell's centre is the mean energy of the middle 80% of its filled states, over all its element's atoms, and its marks are the means around their 10% and 90% points. Its count includes its share of the bonds, so a formally empty shell has one too.", "Energies are from the Fermi level, and states are counted down to −12 eV, or −17 for Se 4p. A shell may have gaps between its marks, so its centre is a mean and needn't be a level. Weight in a distant band can pull a mark far out, and the centre too.", "Densities of states are of both spins, and are converged to about 5%, except beside narrow peaks and in dips. Those at the Fermi level are averaged over about 0.1 eV, so beside a steep edge they take in its tail.", "The rest of the states lies in shells that aren't named, such as most elements' outer s, or in no orbital, as between the atoms. Most metals' empty p shells aren't projected on, so their neighbours' counts and shares take in part of that weight.", "These states are calculated without spin–orbit coupling, which would split Se 4p.", "The remaining notes are on the crystal's structure and ground state.", "Without a U, r²SCAN+rVV10 can turn an insulating sulfide or selenide with moments into a metal, as r²SCAN did GaV₄S₈ in our tests, though most such metals had no gap in HSE06 either.", "r²SCAN+rVV10 can give a metal moments that are too large, or that the real one lacks, and can choose the wrong order."], "caution": "The crystal's structure or ground state is in some doubt; see the notes after the results.", "structure": {"cell": {"a": 3.73, "c": 5.526}, "sites": [["Ni", "1a", 0, 0, 0], ["Fe", "1b", 0.5, 0.5, 0], ["Se", "2g", 0, 0.5, 0.2671]], "relaxed_in": "r²SCAN+rVV10", "starting_structure": "a calculated one from the Alexandria database"}, "values": {"filled_shells": {"Ni 3d": {"electrons_per_atom": 8.8, "centre_eV": -1.99, "lower_mark_eV": -4.0, "upper_mark_eV": -0.6}, "Fe 3d": {"electrons_per_atom": 6.5, "centre_eV": -3.35, "lower_mark_eV": -5.2, "upper_mark_eV": -0.9}, "Se 4p": {"electrons_per_atom": 4.6, "centre_eV": -3.83, "lower_mark_eV": -5.8, "upper_mark_eV": -1.0}}, "states_at_the_fermi_level_per_eV_per_atom": 0.7, "mean_states_per_eV_per_atom_in_ranges_from_the_fermi_level": {"−1.5 to 0 eV": 1.02, "−0.3 to 0 eV": 0.62, "0 to 0.3 eV": 0.61, "0 to 1.5 eV": 0.7}, "shares_at_the_fermi_level_percent": {"Ni 3d": 46, "Se 4p": 33, "Fe 3d": 16, "the rest": 4}, "states_at_the_fermi_level_per_eV_per_atom_of_its_element": {"Ni 3d": 1.3, "Fe 3d": 0.46, "Se 4p": 0.47}}, "ground_state": {"method": "r²SCAN+rVV10", "program": "our DFT code", "energy_above_hull_meV_per_atom": 31, "magnetic_order": "antiferromagnetic"}, "notes_on_the_results": {"notes": ["Within 1.5 eV of the Fermi level the density of states, per eV and atom and averaged over about 0.1 eV, is highest (1.52) at −1.45 eV. Within 1.5 eV of the Fermi level it is lowest (0.056) at +0.65 eV.", "The remaining notes are on the crystal's structure and ground state.", "The crystal's relaxation began in space group Pm with 4 atoms in the primitive cell, and ended within 0.03 Å of the higher symmetry of space group P-4m2.", "In its magnetic order, a distortion shifts atoms by up to 0.02 Å, which is averaged out in the structure that is given."]}, "run_times": {"this_property": ["Our DFT code, r²SCAN+rVV10 single point with density of states (16 atoms, 196 k-points, 1,014-point k-mesh for the density of states, spin-polarised): 4.6 min on 16 vCPUs (AMD EPYC)."]}}